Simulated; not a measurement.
{"formula": "BaLa2ZnS5", "space_group": "I4/mcm", "property": "point defect", "of": {"defect": "N on S's site", "site": ["S", "16l", 0.1495, 0.6495, 0.3633]}, "method": {"name": "DD-RSH-CAM supercell at one k-point, with the atoms held where r²SCAN left them after a search in PBEsol, and corrected for its size", "program": "VASP 6.6.1, with our DFT code for the band gap and the permittivities, and pydefect 0.10.1 for the correction", "known_error": "Four deep acceptors' levels were 0.4 to 1.2 eV deeper than measured."}, "notes": ["The remaining notes are on the crystal's structure and ground state.", "The gap in r²SCAN is typically 20 to 30% too narrow, by our tests."], "caution": "Some of these results are doubtful; see the notes after them.", "structure": {"cell": {"a": 8.009, "c": 13.671}, "sites": [["Ba", "4a", 0, 0, 0.25], ["La", "8h", 0.1632, 0.6632, 0], ["Zn", "4b", 0, 0.5, 0.25], ["S", "4c", 0, 0, 0], ["S", "16l", 0.1495, 0.6495, 0.3633]], "relaxed_in": "r²SCAN", "starting_structure": "a measured one from the Crystallography Open Database"}, "values": {"host_band_gap_eV": 2.62, "stable_charges": [3, 2, 1, -1], "transition_levels": [{"charges": "+3/+2", "above_valence_band_eV": 0.05, "below_conduction_band_eV": 2.58}, {"charges": "+2/+1", "above_valence_band_eV": 0.9, "below_conduction_band_eV": 1.72}, {"charges": "+1/-1", "above_valence_band_eV": 1.13, "below_conduction_band_eV": 1.5}]}, "ground_state": {"method": "r²SCAN", "program": "our DFT code", "energy_above_hull_meV_per_atom": 0, "magnetic_order": "none"}, "notes_on_the_results": {"notes": ["Charges from +3 to −1 were calculated, in a supercell of 72 atoms whose images lie 11.3 Å apart. There, at one mean-value k-point, away from Γ, VASP relaxed 21 defect structures with PBEsol, and then, with r²SCAN, the best at each charge that the defect held. A relaxation stops, often at its first step in the second functional, once it is predicted to gain under 4 meV more in the first or 8 meV in the second, and that gain is counted. One that runs out of steps may have up to 50 meV left. The size correction (after Kumagai and Oba) uses a static permittivity of 20 to 22 by axis. Of two sites it is on the one that is lowest at a charge of −1, by 1.15 eV in PBEsol. Its other charges were started only there, and on another site its levels may differ.", "VASP then ran DD-RSH-CAM on six of the defect's structures and on the perfect cell, with the atoms held. Those are the states that were stable in r²SCAN or might become so, and the hybrid hasn't tested any other charge. The valence-band top is the perfect cell's highest level, moved by r²SCAN's step from its k-point to the true top, and the gap of 2.6 eV is DD-RSH-CAM's by our DFT code. DD-RSH-CAM's share of exact exchange falls from 100% at short range to 16% at long range, which is the inverse of the crystal's electronic permittivity, and is half way between at 0.4 Å.", "As the Fermi level rises through the gap, the defect's charge goes from +3 to +2, then +1, then −1. (+3/+2) lies 0.05 eV above the valence-band top and 2.58 eV below the conduction-band bottom. (+2/+1) lies 0.90 eV above the valence-band top and 1.72 eV below the conduction-band bottom. (+1/−1) lies 1.13 eV above the valence-band top and 1.50 eV below the conduction-band bottom. It takes more than one electron at once (negative U), and there the charge 0 lies 0.45 eV higher.", "Counting from the valence-band top, the study from r²SCAN's energies, in HSE06's gap of 2.3 eV, has (+2/+1) at 0.57 eV; (+1/−1) at 0.81 eV. That puts (+2/+1) 1.76 eV and (+1/−1) 1.52 eV below HSE06's conduction-band bottom.", "At a charge of −1, it has 1 Zn at 1.98 Å and 3 La at 2.30 to 2.54 Å, where S had 1 Zn at 2.29 Å and 3 La at 2.83 to 3.13 Å, and lies 0.6 Å off the site. At a charge of +1, it has 1 S at 1.76 Å and 2 La at 2.34 to 2.44 Å, where S had 1 Zn at 2.29 Å and 3 La at 2.83 to 3.13 Å (of which 1 La is now 4.22 Å away and 1 Zn is now 3.91 Å away), and lies 1.7 Å off the site. At a charge of +2, with one unpaired electron and 64% of the atoms' spin on one N, it has 1 S at 1.65 Å and 2 La at 2.48 to 2.54 Å, where S had 1 Zn at 2.29 Å and 3 La at 2.83 to 3.13 Å (of which 1 La is now 4.27 Å away and 1 Zn is now 4.00 Å away), and lies 1.8 Å off the site. At a charge of +3, it has 1 S at 1.58 Å and 2 La at 2.54 to 2.60 Å, where S had 1 Zn at 2.29 Å and 3 La at 2.83 to 3.13 Å (of which 1 La is now 4.58 Å away and 1 Zn is now 4.43 Å away), and lies 2.2 Å off the site.", "At a charge of +3, DD-RSH-CAM leaves a force of 1.6 eV/Å, net of any in the perfect cell, on an atom, so that state might gain up to some tenths of an eV by relaxing.", "Much of the conduction-band bottom lies on La, whose 4f levels r²SCAN misplaces, so the defect's levels are less sure than usual. That near the valence-band top, and at so high a charge, (+3/+2) may not lie in the gap at all, given the error of the correction for the cell's size.", "At a charge of +3 it has moved so far that it is really an interstitial beside a vacancy. Only the nearest neighbours are listed, so longer bonds may be left out."]}, "run_times": {"this_property": ["Our DFT code, r²SCAN DFPT permittivity and Born charges with their ground state (18 atoms, 32 k-points, further k-points of its own for the field's response): 27 s on 16 vCPUs (AMD EPYC).", "Our DFT code, RPA@r²SCAN dielectric matrix at one q-point with its ground state (18 atoms, 1 k-point, 1,829 empty bands, 150 eV screening cutoff): 45 s on 16 vCPUs (AMD EPYC).", "Our DFT code, DD-RSH-CAM single point (18 atoms, 3×3×3 k-mesh): 99 s on 16 vCPUs (AMD EPYC).", "Our DFT code, DD-RSH-CAM's screened stand-in single point with band energies (18 atoms, 3×3×3 k-mesh, bands at 1 k-point): 1.9 min on 16 vCPUs (AMD EPYC).", "Our DFT code, r²SCAN single point (18 atoms, 3×3×3 k-mesh): 11 s on 4 vCPUs (AMD EPYC).", "Our DFT code, HSE06 single point with band energies (18 atoms, 3×3×3 k-mesh, bands at 1 k-point): 1.8 min on 16 vCPUs (AMD EPYC).", "Our DFT code, r²SCAN single point with band energies (18 atoms, 75 k-points, bands at 4 k-points): 19 s on 4 vCPUs (AMD EPYC).", "Our DFT code, r²SCAN DFPT Γ-point phonons, permittivity and Born charges with their ground state (18 atoms, 32 k-points, further k-points of its own for the field's response): 43 s on 16 vCPUs (AMD EPYC).", "pydefect, finite-size charge corrections, 35 runs: 2 to 8 s each on 4 vCPUs, summing to 1.9 min.", "Its runs, timed or not, include those on the perfect crystal, and the semilocal search for the defect's structures."]}}